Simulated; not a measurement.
{"formula": "Y2FeAl4Ge2", "space_group": "I4/mmm", "property": "electric field gradients and quadrupole couplings", "method": {"name": "r²SCAN", "program": "dft", "known_error": "In our tests on 74 crystals, none a known magnet or with a U, 83 quadrupole couplings lay typically 10% from the measured ones, but small ones can be far off, and in four salts with nearly degenerate d orbitals Fe's Mössbauer splittings were mostly 1.6 to 3 times too large."}, "notes": ["The gradients are for atoms at rest. Vzz is the tensor's principal value of largest size. A coupling is the size of eQVzz/h, for the isotope's tabulated quadrupole moment Q (Stone, IAEA, INDC(NDS)-0833, 2021).", "The gradients are those of the magnetic state, whose order, uneven filling of the orbitals or slight distortion can give a site a gradient or an asymmetry that the structure's symmetry forbids. Where it makes a site's atoms differ, the largest is given. An NQR line leaves out the hyperfine field of that order, which would split it.", "The remaining notes are on the crystal's structure and ground state.", "r²SCAN can give a metal moments that are too large, or that the real one lacks, and can choose the wrong order."], "caution": "Some of these results are doubtful; see the notes after them.", "structure": {"cell": {"a": 4.13, "c": 19.572}, "sites": [["Y", "4e", 0, 0, 0.1835], ["Fe", "2a", 0, 0, 0], ["Al", "8g", 0, 0.5, 0.0656], ["Ge", "4e", 0, 0, 0.3364]], "relaxed_in": "r²SCAN", "starting_structure": "a calculated one from the Materials Cloud three-dimensional crystals database, as copied in the data set Massive Atomic Diversity"}, "values": {"sites": {"Y": {"Vzz_1e21_V_per_m2": 1.05, "asymmetry": 0.04}, "Fe": {"Vzz_1e21_V_per_m2": 3.96, "asymmetry": 0.06}, "Al": {"Vzz_1e21_V_per_m2": 3.91, "asymmetry": 0.92, "Vzz_axis": "at right angles to c", "isotope": "27Al", "quadrupole_coupling_size_MHz": 13.9, "highest_NQR_line_MHz": 3.71}, "Ge": {"Vzz_1e21_V_per_m2": 2.74, "asymmetry": 0.02, "isotope": "73Ge", "quadrupole_coupling_size_MHz": 13.0, "highest_NQR_line_MHz": 2.17}}}, "ground_state": {"method": "r²SCAN", "program": "dft", "energy_above_hull_meV_per_atom": 0, "magnetic_order": "antiferromagnetic"}, "notes_on_the_results": {"notes": ["By Löwdin's projections, Al's p orbital along the axis of Vzz holds 0.56 electrons, and the two across it 0.78 each on average. These counts move charge from anions to cations, so they compare only between sites with like neighbours, and to about 0.03 electron. They can explain a change of tens of percent in a gradient, but no smaller one.", "At Y, Fe and Ge, a coarser mesh of k-points may change the gradient by up to a quarter, or by 0.04 × 10²¹ V/m² where it is small.", "Where the asymmetry is near 1, Vzz's sign and axis say little."]}, "run_times": {"this_property": ["r²SCAN single point with electric field gradients, 2 runs (18 atoms, spin-polarised): 1.7 min (576 k-points) and 1.8 min (280 k-points) on 16 vCPUs.", "r²SCAN single point (18 atoms, 280 k-points, spin-polarised): 30 s on 16 vCPUs (AMD EPYC).", "Together these used 64 vCPU-minutes."]}}